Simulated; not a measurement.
{"formula": "Zr2AuIn", "space_group": "I4/mmm", "property": "optical response and colour of a metal", "method": {"name": "r²SCAN", "program": "dft", "known_error": "In our tests on 21 metals, its reflectance near 633 nm missed the measured one by 4 percentage points in the median, but by 19 to 28 in copper, TiN and AuAl₂, and in an earlier test by 38 in VN."}, "notes": ["The spectrum is that of independent particles, without local fields or spin–orbit coupling. The free electrons' damping isn't calculated, but taken as 0.1 eV. The transitions between bands are smeared by 0.1 eV, and their lifetimes, which would smooth peaks and dips, are left out.", "A reflectance is a flat surface's at normal incidence, and the colour is that of its mirror reflection in daylight. They and ε are means over polarisations. The film is free-standing and has that mean ε, and the sunlight is AM1.5G. The sphere is far smaller than the wavelength, and a value for a range is a mean over photon energy. The dip is the lowest clear local minimum from 390 to 750 nm, and its place is only rough.", "The lowest plasmon is taken as the first energy at which ε₁ rises through zero with an ε₂ under 2, or under 5 if that zero is sharp. The strongest peak of energy loss can lie far higher. Over 8 eV ε₁ often grazes zero, so the plasmon can be many eV wide, and another zero could have counted. Its energy hasn't been tested against measurement."], "caution": "Some of these results are doubtful; see the notes after them.", "structure": {"cell": {"a": 4.375, "c": 8.621}, "sites": [["Zr", "4d", 0, 0.5, 0.25], ["Au", "2a", 0, 0, 0], ["In", "2b", 0, 0, 0.5]], "relaxed_in": "r²SCAN", "starting_structure": "a calculated one from the Alexandria database"}, "values": {"unscreened_plasma_energy_of_free_electrons_eV": 4.35, "polarisation_of_plasmon_and_onset": "across c", "lowest_plasmon_eV": 13.25, "interband_onset_eV": null, "reflectance_percent": {"450 nm": 43, "550 nm": 42, "633 nm": 44, "650 nm": 46}, "permittivity_at_633_nm": {"ε1": 0.21, "ε2": 11}, "dip_in_reflectance": {"wavelength_nm": 570, "reflectance_percent": 41}, "interband_ε2": {"0.5 eV": 75, "0.75 eV": 43, "1 eV": 30, "1.25 eV": 20, "1.5 eV": 14, "2 eV": 11, "3 eV": 13, "5 eV": 10}, "colour_CIELAB": {"L*": 71, "a*": 2, "b*": -2, "C*": 3}, "sunlight_absorbed_by_an_opaque_piece_percent": 43, "daylight_through_a_10_nm_film_percent": 36, "width_of_hyperbolic_range_eV": null, "absorption_of_a_small_sphere_in_water_um2_per_um3": {"400 to 700 nm": 17, "700 to 1350 nm": 7.1}, "mean_interband_ε2_from_800_to_2500_nm": 33}, "ground_state": {"method": "r²SCAN", "program": "dft", "energy_above_hull_meV_per_atom": 43, "magnetic_order": "antiferromagnetic"}, "notes_on_the_results": {"notes": ["The free electrons' plasma energy is 4.35 eV (4.8 across c and 3.3 along c). The plasmon is given for light polarised across c, where the crystal conducts best. That polarisation's ε₁ first rises through zero at 2.02 eV, but with an ε₂ of 11 that is too damped to count as a plasmon. The lowest zero that is sharp, or has little loss, is the plasmon at 13.25 eV.", "Up to 8 eV, the mean ε₂ of the transitions between bands has a local peak of 15 at 2.9 eV. For light polarised across c, the ε₂ of the transitions between bands is already over 1 at 0.3 eV, the lowest energy that is looked at, so no onset is given. A clear window, in which it stays under 1 just above the plasmon, is looked for only where the plasmon lies under 5 eV.", "At 633 nm, by axis, ε is −0.97 + 11i across c and 2.6 + 12i along c. Depending on the polarisation, it reflects 45% across c and 42% along c, a contrast of 3 points.", "The absorption of a small sphere of it in water has no strong, clear peak between 0.5 and 5 eV, but rises to 42 μm² per μm³ by 5 eV. The sphere's plasmon needs ε₁ near −3.5 and a small ε₂.", "From 4.56 eV to 6.39 eV, ε₁ is negative for one polarisation and positive for another, and that is the widest of several such stretches. But to count as hyperbolic it has to be larger in size than ε₂ in both, and no such range is 0.05 eV wide. Within that stretch it comes nearest at 5.48 eV, where ε is −2.8 + 9.4i across c and 3.8 + 8.2i along c.", "r²SCAN puts the filled d bands of Au too high, so any transitions from them begin too low, in a true metal by some tenths of an eV. These are the figures of the magnetic order that is given, and can change much with that order. The plasma energy and colour can be far off if the moments are false. Its magnetic order, with its orbitals, has less symmetry than the structure, and so adds to any difference between polarisations. Domains, or warmth, would average that part out.", "The order of its spins splits polarisations that the structure makes alike, so its contrast between polarisations and any hyperbolic range may owe something to that order, and aren't given as values.", "The remaining notes are on the crystal's structure and ground state.", "Another structure of this formula, one from Alexandria in space group P4/mmm, lies 18 meV per atom below the crystal.", "Only some starts reach its moments, and DFT often gives such a metal moments that the real one lacks, so this one's may not be real.", "In its magnetic order, a distortion shifts atoms by up to 0.01 Å, which is averaged out in the structure that is given."]}, "run_times": {"this_property": ["r²SCAN single point with independent-particle optics (8 atoms, 1,600 k-points, 800-point k-mesh for the optics, 126 bands, k·p interpolation between the k-points, spin-polarised): 2.2 min on 16 vCPUs (AMD EPYC)."]}}